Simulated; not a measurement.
{"formula": "ScPdZn2", "space_group": "Fm-3m", "property": "relaxed structure and formation energy", "method": {"name": "r²SCAN", "program": "dft", "known_error": "On alloys and other crystals with few anions or none in our tests, it missed measured formation enthalpies by 0.05 eV per atom and volumes by 1.5% on average. Its competing phases and elements may have used any of our builds. Put on one zero, their energies agreed within 0.13 meV per atom in nine of ten, but about one magnetic run in fifty ended in another state."}, "notes": ["A learned potential took the relaxation's first steps, and DFT finished it. No distortion of lower symmetry was looked for, except any that an order of spins or orbitals brings, so the crystal may be unstable against one.", "The hull is built from a list of measured and predicted phases of these elements, in the same method. Most of those were relaxed by a learned potential and then loosely by DFT, which in a few left the potential's cell as it was.", "In our tests the cohesive energies of 22 transition metals missed by 0.4 eV per atom on average, and a compound carries its elements' errors in proportion.", "The states at the Fermi level are averaged over about 0.1 eV.", "The formation energy is relative to hcp Sc (ferromagnetic in r²SCAN, unlike the real metal; the moments lower that metal by about 40 meV per Sc atom), fcc Pd (ferromagnetic in r²SCAN, unlike the real metal; the moments lower that metal by about 10 meV per Pd atom) and hcp Zn.", "Our list of phases has no other structure of this formula, so none was compared.", "The relaxed crystal is itself among the listed phases, one from the Materials Project."], "structure": {"cell": {"a": 6.276}, "sites": [["Sc", "4a", 0, 0, 0], ["Pd", "4b", 0.5, 0.5, 0.5], ["Zn", "8c", 0.25, 0.25, 0.25]], "relaxed_in": "r²SCAN", "before_relaxation": {"source": "a calculated one from the Materials Project", "space_group": "Fm-3m", "cell": {"a": 6.349}, "sites": [["Sc", "4a", 0, 0, 0], ["Pd", "4b", 0.5, 0.5, 0.5], ["Zn", "8c", 0.25, 0.25, 0.25]]}}, "values": {"formation_energy_eV_per_atom": -0.559, "energy_above_hull_meV_per_atom": 32, "cohesive_energy_eV_per_atom": 3.33, "band_gap_eV": 0.0, "states_at_fermi_level_per_eV_per_atom": 0.37, "unenhanced_sommerfeld_coefficient_mJ_per_K2_per_mol_of_atoms": 0.88, "density_g_per_cm3": 7.58, "volume_Å3_per_atom": 15.45, "magnetic_order": "none", "dimensions_of_bonding": 3, "is_polar": false, "nearest_neighbours_Å": {"Pd–Zn": 2.72, "Sc–Zn": 2.72}, "neighbours": {"Sc": "8 Zn at 2.72 Å and 6 Pd at 3.14 Å", "Pd": "8 Zn at 2.72 Å and 6 Sc at 3.14 Å", "Zn": "4 Sc at 2.72 Å, 4 Pd at 2.72 Å and 6 Zn at 3.14 Å"}, "lowest_mixture_of_other_formulas": [{"formula": "ScPdZn", "space_group": "Cmcm", "share_of_atoms": 0.6, "formation_energy_eV_per_atom": -0.739, "structure_is_from": "the Materials Project"}, {"formula": "PdZn3", "space_group": "I4/mmm", "share_of_atoms": 0.2, "formation_energy_eV_per_atom": -0.376, "structure_is_from": "the Materials Project"}, {"formula": "ScZn3", "space_group": "Pnma", "share_of_atoms": 0.2, "formation_energy_eV_per_atom": -0.359, "structure_is_by_analogy": true}], "energy_above_that_mixture_meV_per_atom": 32}, "notes_on_the_results": {"notes": ["No lower state came from starting with parallel or opposed spins."]}, "run_times": {"relaxation_and_ground_state": ["The learned potential PET-MAD, first guess at the structure, which DFT may not use (4 atoms): 11 s on 4 vCPUs (AMD EPYC).", "r²SCAN single point, 7 runs: from 5 s (4 atoms, 5×5×5 k-mesh, spin-polarised) to 12 s (8 atoms, 256 k-points, spin-polarised, light settings) on 4 vCPUs, summing to 51 s.", "r²SCAN relaxation, 2 runs (4 atoms, 4 steps): 7 s (9×9×9 k-mesh) and 13 s (15×15×15 k-mesh) on 4 vCPUs.", "r²SCAN single point with band energies (4 atoms, 9×9×9 k-mesh, bands at 132 k-points): 7 s on 4 vCPUs (Intel Xeon).", "Together these used 5.9 vCPU-minutes."]}}